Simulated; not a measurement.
{"material": "amorphous SiO₂/largely crystalline HfO₂ with an oxide layer of 75% Ac and 25% Gd", "family": "dipole layers between amorphous silica and largely crystalline hafnia", "design": {"dopant": "Gd", "codopant": "Ac", "share": 75}, "added_cations_1e14_per_cm2": {"Ac": 5.44, "Gd": 1.81}, "method": "Learned potentials made this structure. NEP89 quenched the two films, and PET-MAD relaxed them, and then, with every mass set to 25 u, melted the middle of the stack at 5000 K, held it at 3200 K for 4.5 ps, cooled it to 1400 K in 9 ps and then to 100 K, and relaxed it. r²SCAN in VASP at 420 eV (PAW, Γ point, dipole correction) then relaxed it for up to 12 steps, towards 0.12 eV/Å. Atoms tagged 0 stayed where the potentials put them, and those tagged 2 moved as one body. A threshold shift is the vacuum step of a blank, which is the same stack with a layer of HfO₂, less this stack's. The learned potential is poor for open 4f shells, so it melted Y in place of Gd, and only the DFT relaxation tells the two apart. There Gd is trivalent, with its 4f electrons held in the core, so their levels are left out of the gap. Our DFT code has no PAW file of Eu, Gd or Yb with 4f in the core, so VASP calculated these cells. The undoped ones are our DFT code's.", "check_against_measurements": "This method missed its check: for six elements, differences between mean shifts were 0.32 V off, where 0.25 was allowed and predicting no change gives 0.44. That supports a large change's direction, and not its size. The other quantities are unchecked. No measured shift was compared for Ac. Measured with Gd alone, in other stacks: about −0.35 V from a cap of unknown dose, though +0.11 V without the gate's silicon overlayer (Caraveo-Frescas et al., Applied Physics Letters, 2012).", "limits": "There is no silicon channel, gate metal or fixed charge, and the layer was put at the interface by hand. The potentials have no explicit long-range electrostatics. PET-MAD's energies favour large dipoles more than r²SCAN's do, so it probably exaggerates differences between layers. The slab's free faces can set its gap. The melt's height is fixed by an assumed volume for each oxide, which the added thickness mostly repeats.", "note": "This is one small glass. Its step scatters from glass to glass by 0.6 to 1.2 V, depending on the layer, so only the mean of many is a prediction. A state's shares are of its weight inside VASP's PAW spheres, and another division would give other shares.", "zero_of_the_shifts": "The blank only adds HfO₂ to HfO₂, which should shift nothing, yet its vacuum step lies 0.26 ± 0.05 V from that of the stack with no layer, for an unknown cause. So the zero of these shifts is unsure by about that much, and those from the blank were mostly more negative than the measured ones.", "threshold_shift_of_all_cells_V": {"mean": -0.62, "standard_error": 0.065, "cells": 128, "mean_from_the_stack_with_no_layer": -0.355}, "r2SCAN": {"vacuum_step_hafnia_less_silica_eV": -1.122, "slab_gap_eV": 3.644, "highest_filled_state_shares": {"Si": 0.0, "O": 0.94, "Hf": 0.0, "Ac": 0.05, "Gd": 0.0}, "lowest_empty_state_shares": {"Si": 0.0, "O": 0.15, "Hf": 0.85, "Ac": 0.0, "Gd": 0.0}, "threshold_shift_V": -0.283, "largest_force_left_eV_per_angstrom": 0.988, "dopants": {"Ac": {"effective_coordination_number": 5.57, "oxygen_bond_angstrom": 2.521, "share_of_its_oxygens_on_Si": 0.56, "share_of_its_oxygens_on_Hf": 0.41}, "Gd": {"effective_coordination_number": 5.08, "oxygen_bond_angstrom": 2.279, "share_of_its_oxygens_on_Si": 0.11, "share_of_its_oxygens_on_Hf": 0.78}}, "Si_O_Si_bridges": 43, "oxygens_on_one_Si": 11, "O_O_bonds": 0}, "structure_from_the_learned_potentials": {"cell_angstrom": [10.5, 10.5, 30.0], "elements": "Si O Si O O Si Si O Si O O O O Si O Si O O O O Si O Si O O Si Si Si O O O O Si O O Si O O O Si O O O Si O Si O O O O O O O Si Si O O O O O O O Si Si Si O Si O O Si O O O Hf O O O Hf Hf O Hf O O O O O O O O O O Hf O O O Hf O O O Hf O O O O O Hf O O O Hf O Hf O Hf Hf O Hf O O O O O Hf Hf O Hf Hf O O O Hf O Hf Hf O O Hf O O O Hf O Hf Hf Ac O O O Ac O Gd O Ac Ac O O O Ac Gd Ac O O O O", "tags": "00001100011011111111101000011110101011010100110101001100111000000000110012211121221212212221111111212211222122122122121112221111221221122122211111111111111111111111", "positions_angstrom": [[4.75, 7.036, 8.783], [2.42, 5.132, 6.037], [0.911, 1.338, 6.302], [9.968, 1.146, 5.533], [5.427, 0.344, 11.807], [7.491, 5.826, 9.39], [4.015, 5.354, 6.415], [6.361, 6.863, 8.993], [9.177, 10.267, 5.966], [10.063, 8.346, 9.728], [3.078, 4.749, 10.271], [8.077, 5.046, 8.136], [10.427, 5.796, 12.746], [4.072, 0.923, 11.008], [4.904, 4.618, 12.216], [8.478, 9.493, 13.362], [3.685, 8.184, 12.592], [7.883, 0.558, 12.614], [4.459, 0.916, 9.43], [2.087, 8.261, 10.02], [1.629, 4.73, 9.546], [4.184, 5.686, 8.024], [3.302, 8.552, 11.076], [8.884, 2.545, 8.248], [4.571, 6.675, 5.627], [6.017, 2.934, 6.39], [1.333, 4.062, 6.631], [7.014, 0.3, 11.294], [3.568, 2.398, 11.416], [10.412, 6.178, 15.362], [3.055, 10.18, 11.076], [9.097, 10.41, 7.606], [0.689, 4.387, 12.368], [2.568, 8.235, 5.646], [7.726, 9.452, 10.592], [8.727, 3.839, 7.275], [3.051, 0.692, 13.578], [6.961, 1.286, 9.974], [7.56, 3.459, 6.185], [9.569, 6.433, 13.982], [10.188, 4.301, 6.637], [0.161, 3.21, 13.303], [1.618, 2.688, 5.796], [0.97, 7.788, 8.999], [1.041, 6.164, 9.052], [9.379, 9.547, 10.573], [4.386, 8.223, 7.723], [9.771, 9.564, 12.167], [6.209, 0.022, 7.642], [9.795, 0.541, 9.99], [0.701, 8.116, 7.464], [10.209, 9.089, 5.446], [0.608, 4.172, 10.713], [3.538, 4.039, 11.686], [6.171, 10.5, 6.012], [0.667, 1.459, 7.902], [7.815, 5.698, 10.878], [2.311, 4.437, 12.709], [4.433, 7.608, 10.271], [5.818, 1.536, 5.55], [7.659, 10.104, 5.436], [1.819, 3.884, 8.152], [4.148, 8.184, 6.1], [5.887, 1.155, 8.752], [1.2, 8.951, 6.16], [4.926, 4.071, 5.997], [9.696, 1.158, 8.492], [5.078, 9.391, 5.511], [7.004, 8.809, 13.309], [8.596, 0.973, 15.923], [1.77, 10.483, 6.172], [5.759, 2.565, 7.961], [4.16, 7.636, 20.505], [4.288, 2.47, 24.14], [0.288, 9.474, 22.551], [6.683, 4.151, 20.873], [4.34, 1.058, 16.226], [5.08, 9.522, 20.397], [6.954, 7.72, 23.037], [4.094, 0.784, 20.589], [4.291, 5.969, 24.139], [3.145, 0.721, 24.562], [1.083, 9.087, 18.651], [5.587, 7.719, 24.509], [2.576, 4.263, 16.836], [0.29, 5.972, 22.551], [5.539, 9.473, 22.553], [6.89, 5.956, 18.962], [0.335, 4.22, 24.506], [8.064, 2.47, 22.748], [8.067, 5.971, 22.746], [2.785, 4.239, 18.913], [3.788, 9.407, 18.764], [6.661, 7.712, 20.903], [4.17, 4.25, 20.497], [5.34, 5.972, 20.389], [0.998, 0.701, 20.72], [1.225, 2.807, 18.656], [8.395, 4.221, 24.559], [0.343, 5.959, 20.486], [5.536, 2.472, 22.553], [3.146, 7.721, 24.561], [6.579, 2.426, 18.718], [1.507, 7.722, 20.882], [0.285, 2.469, 22.548], [9.54, 2.469, 24.136], [3.144, 4.221, 24.564], [4.06, 5.972, 18.539], [5.586, 4.219, 24.509], [9.543, 9.47, 24.14], [9.53, 4.455, 20.314], [9.539, 5.969, 24.136], [0.338, 0.722, 24.508], [7.929, 4.053, 19.22], [1.703, 4.221, 23.035], [2.816, 9.471, 22.749], [5.504, 2.496, 16.909], [5.539, 5.97, 22.552], [9.545, 7.386, 20.051], [9.003, 2.176, 19.52], [8.875, 9.729, 19.887], [8.397, 0.722, 24.564], [4.29, 9.471, 24.138], [6.953, 0.721, 23.038], [7.101, 1.6, 16.0], [0.22, 9.313, 20.432], [7.804, 7.894, 19.188], [5.577, 4.379, 16.402], [2.814, 2.471, 22.75], [2.817, 5.97, 22.749], [5.181, 2.414, 20.434], [5.586, 0.722, 24.51], [1.703, 0.72, 23.034], [2.755, 7.694, 18.871], [1.541, 4.184, 20.87], [8.065, 9.471, 22.755], [1.705, 7.72, 23.035], [6.671, 0.795, 20.844], [8.396, 7.718, 24.563], [0.337, 7.722, 24.507], [6.952, 4.22, 23.035], [8.841, 0.196, 17.338], [7.761, 0.628, 19.046], [0.247, 2.586, 20.402], [0.221, 4.005, 16.352], [9.4, 8.06, 13.983], [5.481, 6.869, 15.123], [4.09, 2.627, 18.514], [4.632, 9.926, 14.322], [2.588, 7.614, 16.849], [7.236, 5.949, 16.256], [6.48, 9.496, 18.866], [2.509, 0.658, 17.765], [0.012, 8.523, 16.426], [8.566, 4.439, 17.378], [1.31, 10.407, 15.804], [1.419, 5.901, 18.82], [6.094, 6.59, 12.735], [3.847, 5.939, 16.242], [0.817, 0.907, 13.651], [8.077, 5.807, 14.179], [8.286, 7.625, 17.277], [9.789, 1.999, 15.626], [8.871, 10.283, 14.786]]}, "structure_after_r2SCAN": {"cell_angstrom": [10.5, 10.5, 30.0], "elements": "Si O Si O O Si Si O Si O O O O Si O Si O O O O Si O Si O O Si Si Si O O O O Si O O Si O O O Si O O O Si O Si O O O O O O O Si Si O O O O O O O Si Si Si O Si O O Si O O O Hf O O O Hf Hf O Hf O O O O O O O O O O Hf O O O Hf O O O Hf O O O O O Hf O O O Hf O Hf O Hf Hf O Hf O O O O O Hf Hf O Hf Hf O O O Hf O Hf Hf O O Hf O O O Hf O Hf Hf Ac O O O Ac O Gd O Ac Ac O O O Ac Gd Ac O O O O", "tags": "00001100011011111111101000011110101011010100110101001100111000000000110012211121221212212221111111212211222122122122121112221111221221122122211111111111111111111111", "positions_angstrom": [[4.75, 7.036, 8.783], [2.42, 5.132, 6.037], [0.911, 1.338, 6.302], [9.968, 1.146, 5.533], [5.508, 0.261, 11.757], [7.548, 5.884, 9.357], [4.015, 5.354, 6.415], [6.361, 6.863, 8.993], [9.177, 10.267, 5.966], [10.066, 8.352, 9.663], [3.107, 4.943, 10.204], [8.077, 5.046, 8.136], [10.493, 5.759, 12.523], [4.004, 0.943, 11.223], [5.045, 4.626, 12.025], [8.546, 9.432, 13.204], [3.674, 8.243, 12.551], [7.988, 0.524, 12.503], [4.542, 0.978, 9.569], [2.079, 8.086, 10.066], [1.653, 4.763, 9.512], [4.184, 5.686, 8.024], [3.308, 8.565, 11.02], [8.884, 2.545, 8.248], [4.571, 6.675, 5.627], [6.017, 2.934, 6.39], [1.333, 4.062, 6.631], [7.054, 0.279, 11.214], [3.525, 2.535, 11.206], [10.366, 6.078, 15.117], [3.024, 10.146, 10.81], [9.097, 10.41, 7.606], [0.869, 4.396, 12.308], [2.568, 8.235, 5.646], [7.772, 9.401, 10.542], [8.727, 3.839, 7.275], [3.468, 0.869, 12.977], [7.073, 1.253, 9.894], [7.56, 3.459, 6.185], [9.545, 6.309, 13.72], [10.188, 4.301, 6.637], [0.443, 3.239, 13.33], [1.618, 2.688, 5.796], [0.97, 7.788, 8.999], [0.947, 6.141, 9.003], [9.411, 9.545, 10.512], [4.386, 8.223, 7.723], [9.886, 9.553, 12.074], [6.209, 0.022, 7.642], [9.839, 0.544, 9.976], [0.701, 8.116, 7.464], [10.209, 9.089, 5.446], [0.753, 4.052, 10.689], [3.629, 4.122, 11.542], [6.171, 10.5, 6.012], [0.667, 1.459, 7.902], [8.014, 5.859, 10.814], [2.477, 4.62, 12.641], [4.47, 7.628, 10.26], [5.818, 1.536, 5.55], [7.659, 10.104, 5.436], [1.819, 3.884, 8.152], [4.148, 8.184, 6.1], [5.887, 1.155, 8.752], [1.2, 8.951, 6.16], [4.926, 4.071, 5.997], [9.696, 1.158, 8.492], [5.078, 9.391, 5.511], [7.019, 8.849, 13.251], [8.706, 0.853, 15.66], [1.77, 10.483, 6.172], [5.759, 2.565, 7.961], [4.21, 7.464, 20.133], [4.29, 2.302, 23.761], [0.289, 9.306, 22.172], [6.722, 3.981, 20.515], [4.403, 1.004, 15.916], [5.138, 9.337, 19.999], [6.956, 7.552, 22.658], [4.15, 0.609, 20.13], [4.292, 5.801, 23.76], [3.146, 0.553, 24.182], [1.181, 8.943, 18.296], [5.588, 7.55, 24.13], [2.659, 4.052, 16.507], [0.292, 5.804, 22.172], [5.54, 9.304, 22.174], [6.976, 5.804, 18.631], [0.337, 4.052, 24.127], [8.066, 2.302, 22.369], [8.068, 5.802, 22.367], [2.868, 4.096, 18.529], [3.909, 9.188, 18.348], [6.693, 7.556, 20.546], [4.225, 4.1, 20.144], [5.382, 5.813, 19.996], [1.065, 0.54, 20.378], [1.305, 2.648, 18.34], [8.396, 4.052, 24.18], [0.419, 5.802, 20.115], [5.537, 2.303, 22.174], [3.148, 7.553, 24.182], [6.652, 2.24, 18.377], [1.568, 7.558, 20.53], [0.286, 2.301, 22.17], [9.541, 2.301, 23.757], [3.145, 4.053, 24.185], [4.13, 5.811, 18.163], [5.587, 4.051, 24.13], [9.544, 9.301, 23.76], [9.624, 4.318, 19.869], [9.541, 5.801, 23.757], [0.34, 0.553, 24.129], [7.988, 3.867, 18.88], [1.704, 4.052, 22.656], [2.818, 9.303, 22.37], [5.616, 2.384, 16.557], [5.54, 5.802, 22.173], [9.636, 7.241, 19.708], [9.026, 2.006, 19.302], [8.938, 9.568, 19.587], [8.398, 0.554, 24.185], [4.292, 9.302, 23.759], [6.954, 0.552, 22.659], [7.177, 1.407, 15.656], [0.293, 9.147, 20.058], [7.9, 7.748, 18.865], [5.607, 4.245, 16.032], [2.815, 2.303, 22.372], [2.819, 5.801, 22.37], [5.23, 2.258, 20.051], [5.588, 0.554, 24.132], [1.704, 0.552, 22.655], [2.828, 7.515, 18.47], [1.583, 4.033, 20.539], [8.066, 9.303, 22.376], [1.706, 7.552, 22.656], [6.69, 0.623, 20.512], [8.397, 7.549, 24.184], [0.339, 7.554, 24.128], [6.954, 4.052, 22.656], [8.942, 0.129, 17.1], [7.827, 0.464, 18.755], [0.306, 2.432, 20.044], [0.275, 3.885, 16.018], [9.344, 7.915, 13.691], [5.552, 6.861, 14.914], [4.197, 2.514, 18.17], [4.813, 9.807, 14.178], [2.606, 7.421, 16.482], [7.286, 5.841, 15.988], [6.567, 9.334, 18.52], [2.61, 0.548, 17.511], [0.135, 8.416, 16.026], [8.53, 4.175, 17.026], [1.622, 10.271, 15.35], [1.496, 5.735, 18.464], [6.16, 6.63, 12.493], [3.841, 5.756, 15.734], [1.043, 0.855, 13.335], [8.084, 5.623, 13.882], [8.414, 7.52, 16.992], [9.907, 1.845, 15.326], [9.061, 10.119, 14.617]]}, "run_times": ["melt and quench of 2 cells with the learned potential PET-MAD, 64 runs (164 atoms): 2,941 to 5,178 s each on 4 vCPUs (AMD EPYC, Intel Xeon).", "r²SCAN relaxation in VASP, 128 runs (164 atoms): 1,108 to 4,688 s each on 16 vCPUs (AMD EPYC, Intel Xeon).", "HSE06 single point in VASP, 4 runs (164 atoms): 1,620 to 2,258 s each on 16 vCPUs (AMD EPYC, Intel Xeon)."]}